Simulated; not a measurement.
{"formula": "PtSeS", "space_group": "P3m1", "property": "relaxed structure and formation energy", "method": {"name": "r²SCAN+rVV10", "program": "dft", "known_error": "On layered crystals in our tests, it missed measured formation enthalpies by 0.08 eV per atom and volumes by 1.9% on average. Its competing phases and elements may have used any of our builds. Put on one zero, their energies agreed within 0.13 meV per atom in nine of ten, but about one magnetic run in fifty ended in another state."}, "notes": ["A learned potential took the relaxation's first steps, and DFT finished it. No distortion of lower symmetry was looked for, except any that an order of spins or orbitals brings, so the crystal may be unstable against one.", "The values with spin–orbit coupling rest on a further run, with no atom moved. All the others leave it out.", "The hull is built from a list of measured and predicted phases of these elements, in the same method. Most of those were relaxed by a learned potential and then loosely by DFT, which in a few left the potential's cell as it was.", "In our tests the cohesive energies of 22 transition metals missed by 0.4 eV per atom on average, and a compound carries its elements' errors in proportion.", "The formation energy is relative to fcc Pt, trigonal Se and orthorhombic S₈.", "The relaxed crystal is itself among the listed phases, one from the Materials Project."], "caution": "Some of these results are doubtful; see the notes after them.", "structure": {"cell": {"a": 3.641, "c": 5.179}, "sites": [["Pt", "1a", 0, 0, 0], ["Se", "1b", "1/3", "2/3", 0.256], ["S", "1c", "2/3", "1/3", 0.7678]], "relaxed_in": "r²SCAN+rVV10", "before_relaxation": {"source": "a calculated one from the Materials Project", "space_group": "P3m1", "cell": {"a": 3.682, "c": 5.426}, "sites": [["Pt", "1a", 0, 0, 0], ["Se", "1b", "1/3", "2/3", 0.2464], ["S", "1c", "2/3", "1/3", 0.7778]]}}, "values": {"formation_energy_eV_per_atom": -0.432, "energy_above_hull_meV_per_atom": 11, "cohesive_energy_eV_per_atom": 4.4, "band_gap_eV": 0.24, "gap_is_direct": false, "least_direct_gap_eV": 0.7, "density_g_per_cm3": 8.55, "volume_Å3_per_atom": 19.82, "magnetic_order": "none", "formation_energy_with_spin_orbit_eV_per_atom": -0.43, "band_gap_with_spin_orbit_eV": 0.25, "least_direct_gap_with_spin_orbit_eV": 0.72, "dimensions_of_bonding": 2, "is_polar": true, "nearest_neighbours_Å": {"Pt–S": 2.42, "Pt–Se": 2.49}, "neighbours": {"Pt": "3 S at 2.42 Å and 3 Se at 2.49 Å [PtS₃Se₃ octahedron, angles 84 to 97°]", "Se": "3 Pt at 2.49 Å", "S": "3 Pt at 2.42 Å"}, "shortest_distances_of_other_pairs_Å": {"Pt–Pt": 3.64}, "lowest_mixture_of_other_formulas": [{"formula": "PtS2", "space_group": "P-3m1", "share_of_atoms": 0.5, "formation_energy_eV_per_atom": -0.444, "structure_is_from": "the Materials Project"}, {"formula": "PtSe2", "space_group": "P-3m1", "share_of_atoms": 0.5, "formation_energy_eV_per_atom": -0.443, "structure_is_from": "the Materials Project"}], "energy_above_that_mixture_meV_per_atom": 11}, "notes_on_the_results": {"notes": ["With a gap as narrow as this crystal's, r²SCAN+rVV10 can put the wrong valley lowest, as it does in Ge.", "Through its 3 Se and 3 S, Pt shares edges with 6 Pt.", "The strongest bonds, judged by their lengths, form layers, and the shortest contact between those is Se–S at 3.38 Å.", "Another structure of this formula, one from Alexandria in space group C2/m, lies 3 meV per atom above the crystal, which counts as a tie, and its volume is about 8% larger.", "No moments survive from a start with parallel spins.", "The band gap is indirect, from Γ to a point near k = (0.01, 0.28, 0.3). The least direct gap lies at a point near k = (0, 0.26, 0.28). Here k is in the reciprocal axes of the conventional cell.", "In r²SCAN+rVV10, a gap as narrow as this crystal's is often half the real one, or less."]}, "run_times": {"relaxation_and_ground_state": ["r²SCAN+rVV10 single point, 5 runs (3 atoms): from 3 s (240 k-points) to 5 s (800 k-points) on 4 vCPUs, summing to 21 s.", "r²SCAN+rVV10 relaxation, 2 runs (3 atoms): 15 s (384 k-points, 8 steps) and 15 s (700 k-points, 6 steps) on 4 vCPUs (AMD EPYC).", "r²SCAN+rVV10 single point with band energies, 3 runs (3 atoms, 450 k-points): from 6 s (bands at 60 k-points) to 11 s (bands at 232 k-points) on 4 vCPUs, summing to 23 s.", "r²SCAN+rVV10+SOC single point with band energies (3 atoms, 240 k-points, bands at 12 k-points): 6 s on 4 vCPUs (AMD EPYC 9R45).", "Together these used 5.3 vCPU-minutes."]}}